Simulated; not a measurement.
{"formula": "NbO2", "space_group": "I4_1/a", "property": "a dopant's or impurity's charge states, levels and formation energy", "of": {"defect": "interstitial F"}, "series": ["Guests between the atoms in NbO2 (I4_1/a)", "F between the atoms in different crystals"], "results": {"r²SCAN": {"method": {"name": "r²SCAN supercell at one k-point, searched from several starting structures in PBEsol, corrected for its size, and set against HSE06's band edges, with the energies of the states that are stable or nearly so from a larger supercell of 192 atoms at four k-points", "program": "VASP 6.6.1 for the supercells and the alignment of the band edges, and our DFT code for the host's permittivities, gap in HSE06 and competing phases, with our own scripts for the search, the relaxations and the size correction", "known_error": "As it's run here, against 10 measured levels of interstitials (all in Si or Ge), this method was 0.08 eV off on average, or 7% of the gap (18% at worst), where guessing mid-gap is 27% off. Any that it didn't find in the gap (2) count as at its edge. That passed our mark. The tests of the method as it's run here weren't blind: the calculation, and our rules for which values count, were refined after results on those cases had been seen, though nothing was fitted to them. Formation energies were checked only for 8 interstitial 3d metals in Si, and were 0.43 eV (16%) from measured ones on average, and mostly too low.", "formation_energies": "They are VASP's, all raised by 0.25 eV, which is our DFT code's difference from it on single points at a charge of +1, each with its own elements. That is because VASP's PAW files here are lighter."}, "values": {"host_band_gap_in_HSE06_eV": 1.5, "stable_charges": [1, -1], "further_charges_may_be_stable": true, "transition_levels": [{"charges": "+1/-1", "above_valence_band_eV": 0.92, "below_conduction_band_eV": 0.58}], "formation_energy_with_fermi_level_at_valence_band_top_eV": {"+1": 1.15, "-1": 2.98}, "formation_energy_with_fermi_level_in_mid_gap_eV": 1.9, "growth_for_these_energies": {"favours_the_defect": "most", "chemical_potentials_from_elements_at_0_K_eV": {"F": -4.03}, "in_equilibrium_with": ["solid NbO₂F from our own calculations"]}}, "bader_charges": {"method": "Bader's partition of r²SCAN's density in our DFT code, on VASP's structures and spins, in units of e. They are usually much smaller than formal charges.", "by_the_cell's_charge": {"+3": {"guest": -0.76, "nearest_neighbours": [{"element": "Nb", "count": 4, "mean_charge": 2.53, "in_the_perfect_crystal": 2.49}, {"element": "O", "count": 6, "mean_charge": -1.21, "in_the_perfect_crystal": -1.24}]}, "+1": {"guest": -0.77, "nearest_neighbours": [{"element": "Nb", "count": 4, "mean_charge": 2.52, "in_the_perfect_crystal": 2.49}, {"element": "O", "count": 6, "mean_charge": -1.22, "in_the_perfect_crystal": -1.24}]}, "−1": {"guest": -0.76, "nearest_neighbours": [{"element": "Nb", "count": 3, "mean_charge": 2.4, "in_the_perfect_crystal": 2.48}, {"element": "O", "count": 6, "mean_charge": -1.22, "in_the_perfect_crystal": -1.24}]}}}, "second_code": {"method": "Our DFT code repeated the stable states in r²SCAN as single points on VASP's structures and spins, with its own PAW files and its own energies of the elements. It then searched each for a lower electronic state, with the spin free and the atoms held. The structures, the band edges, any change in a larger supercell and any hydrogen-like estimate are taken from the first calculation, so those aren't checked.", "formation_energy_from_the_elements_in_mid_gap": {"dft_eV": -2.13, "difference_as_percent": 10.4}, "search_by_charge": {"+3": "It found no state more than 0.05 eV lower.", "+1": "It found no state more than 0.05 eV lower.", "−1": "It found no state more than 0.05 eV lower."}}}, "HSE06": {"method": {"name": "HSE06 supercell at one k-point, with the atoms relaxed from where r²SCAN left them after a search in PBEsol, and also from where the other hybrid did, and corrected for its size, with r²SCAN's changes of energy in a larger supercell of 192 atoms at four k-points", "program": "Our DFT code, after the semilocal runs in VASP 6.6.1, with our own scripts for the search, the relaxations and the size correction", "known_error": "As it's run here, against 9 measured levels of interstitials (all in Si or Ge), this method was 0.13 eV off on average, or 12% of the gap (28% at worst), where guessing mid-gap is 26% off. Any that it didn't find in the gap (2) count as at its edge. That missed our pass mark, since it lacked over a fifth of the levels. It gave no value for 1 more. The tests of the method as it's run here weren't blind: the calculation, and our rules for which values count, were refined after results on those cases had been seen, though nothing was fitted to them."}, "values": {"host_band_gap_eV": 1.5, "stable_charges": null, "transition_levels": [{"charges": "+3/+1", "above_valence_band_eV": null, "below_conduction_band_eV": null}, {"charges": "+1/-1", "above_valence_band_eV": null, "below_conduction_band_eV": null}]}}, "DD-RSH-CAM": {"method": {"name": "DD-RSH-CAM supercell at one k-point, with the atoms relaxed from where r²SCAN left them after a search in PBEsol, and corrected for its size, with r²SCAN's changes of energy in a larger supercell of 192 atoms at four k-points", "program": "Our DFT code, after the semilocal runs in VASP 6.6.1, with our own scripts for the search, the relaxations and the size correction", "known_error": "As it's run here, against 9 measured levels of interstitials (all in Si or Ge), this method was 0.23 eV off on average, or 20% of the gap (54% at worst), and mostly too high, where guessing mid-gap is 26% off. Any that it didn't find in the gap (2) count as at its edge. That missed our pass mark, since it lacked over a fifth of the levels. It gave no value for 1 more. The tests of the method as it's run here weren't blind: the calculation, and our rules for which values count, were refined after results on those cases had been seen, though nothing was fitted to them."}, "values": {"host_band_gap_eV": 1.53, "stable_charges": null, "transition_levels": [{"charges": "+3/+1", "above_valence_band_eV": null, "below_conduction_band_eV": null}, {"charges": "+1/-1", "above_valence_band_eV": null, "below_conduction_band_eV": null}]}}}, "formation_energy_from_the_elements_in_mid_gap": {"about": "The guest comes from its element at 0 K, and any atom that it replaces returns to its own, so no compound limits their chemical potentials. The Fermi level is in the middle of HSE06's gap, and each method has its own lowest charge there. The elements have r²SCAN's structures and magnetic orders in each method, but for weak moments and moves worth under 0.05 eV, and any change that r²SCAN found in a larger supercell is added in each. Unless it's noted otherwise, the r²SCAN and rev-vdW-DF2 values are VASP's, shifted by our DFT code's difference from it on single points in r²SCAN. The HSE06 value comes from the same code and supercells as its levels, with no dispersion forces. The rev-vdW-DF2 value comes from single points in VASP on r²SCAN's structures and spins, at each charge within 0.5 eV of the lowest in r²SCAN. HSE06's and rev-vdW-DF2's formation energies haven't been checked against measurements. The shift of VASP's values is 0.25 eV upwards.", "r²SCAN": {"program": "VASP, shifted towards our DFT code", "charge": 1, "energy_eV": -2.13}, "HSE06": {"no_value": "It isn't settled in this method."}, "rev-vdW-DF2": {"program": "VASP, shifted towards our DFT code", "charge": 1, "energy_eV": -2.37}, "agreement": {"on_the_sign": "they agree", "spread_eV": 0.24, "spread_as_percent_of_the_mean_size": 11}}, "explaining_quantities": {"about": "These are for the first supercell, and the charges that came out stable, except those whose energy is only an estimate. Each functional relaxes from the last one's structure, and stops once it's predicted to gain under 8 meV more (16 in r²SCAN, after its first step), so distances may be a few hundredths of an Å off its own minimum, or still the last one's. One k-point can split bonds that should be equal, by as much as 6% for a soft centre in a narrow gap, and so a splitting of that size doesn't show a real distortion. A guest's move off its site may be false too. Orbitals are Kohn–Sham ones at the supercell's one k-point, which misses the band edges, and count from that functional's own valence-band top with no correction for the cell's charge, so they aren't transition levels. The nearest atoms needn't all be bonded.", "host_band_edges_on_r²SCAN's_structure_with_the_mean_potentials_aligned": {"r²SCAN": {"valence_band_top_eV": 0.0, "conduction_band_bottom_eV": 0.7}, "HSE06": {"valence_band_top_eV": -0.5, "conduction_band_bottom_eV": 1.0}}, "host_static_permittivity_in_r²SCAN_principal_values": [21.6, 35.6, 35.6], "r²SCAN": {"moments_and_shares": "within VASP's atomic spheres", "by_charge": {"+3": {"is_settled": false, "nearest_atoms_Å": {"Nb": [2.18, 2.24, 2.4, 2.41], "O": [2.23, 2.35, 2.39, 2.49, 2.53, 2.64]}, "largest_move_of_a_host_atom_Å": 1.02, "the_cell's_moment_μB": 0, "highest_filled_orbital": {"eV": 0.13, "percent_on_the_guest": 1}, "lowest_empty_orbital": {"eV": 0.68, "percent_on_the_guest": 0}}, "+1": {"nearest_atoms_Å": {"Nb": [2.21, 2.22, 2.38, 2.43], "O": [2.23, 2.34, 2.37, 2.49, 2.54, 2.68]}, "largest_move_of_a_host_atom_Å": 1.03, "the_cell's_moment_μB": 0, "highest_filled_orbital": {"eV": 0.16, "percent_on_the_guest": 1}, "lowest_empty_orbital": {"eV": 0.65, "percent_on_the_guest": 0}}, "-1": {"nearest_atoms_Å": {"Nb": [2.13, 2.22, 2.35], "O": [2.22, 2.35, 2.37, 2.52, 2.53, 2.57]}, "largest_move_of_a_host_atom_Å": 1.04, "the_cell's_moment_μB": 0, "highest_filled_orbital": {"eV": 0.17, "percent_on_the_guest": 0}, "lowest_empty_orbital": {"eV": 0.76, "percent_on_the_guest": 0}}}}, "HSE06": {"moments_and_shares": "Hirshfeld's and Voronoi's, in our DFT code", "by_charge": {"+3": {"is_settled": false, "nearest_atoms_Å": {"Nb": [2.17, 2.2, 2.39, 2.42], "O": [2.19, 2.32, 2.38, 2.51, 2.55, 2.59]}, "largest_move_of_a_host_atom_Å": 1.05, "the_cell's_moment_μB": 0, "highest_filled_orbital": {"eV": 0.31, "percent_on_the_guest": 2}, "lowest_empty_orbital": {"eV": 1.55, "percent_on_the_guest": 0}}, "+1": {"is_settled": false, "nearest_atoms_Å": {"Nb": [2.18, 2.18, 2.4, 2.42], "O": [2.19, 2.32, 2.36, 2.51, 2.55, 2.58]}, "largest_move_of_a_host_atom_Å": 1.05, "the_cell's_moment_μB": 0, "highest_filled_orbital": {"eV": 0.27, "percent_on_the_guest": 2}, "lowest_empty_orbital": {"eV": 1.44, "percent_on_the_guest": 0}}, "-1": {"is_settled": false, "nearest_atoms_Å": {"Nb": [2.11, 2.18, 2.3], "O": [2.17, 2.35, 2.35, 2.52, 2.54, 2.54]}, "largest_move_of_a_host_atom_Å": 1.07, "the_cell's_moment_μB": 0, "highest_filled_orbital": {"eV": 0.24, "percent_on_the_guest": 1}, "lowest_empty_orbital": {"eV": 1.59, "percent_on_the_guest": 0}}}}, "DD-RSH-CAM": {"moments_and_shares": "Hirshfeld's and Voronoi's, in our DFT code", "by_charge": {"+3": {"is_settled": false, "nearest_atoms_Å": {"Nb": [2.14, 2.18, 2.4, 2.48], "O": [2.17, 2.34, 2.38, 2.52, 2.56, 2.57]}, "largest_move_of_a_host_atom_Å": 1.06, "the_cell's_moment_μB": 0, "highest_filled_orbital": {"eV": 0.31, "percent_on_the_guest": 3}, "lowest_empty_orbital": {"eV": 1.58, "percent_on_the_guest": 0}}, "+1": {"is_settled": false, "nearest_atoms_Å": {"Nb": [2.16, 2.17, 2.44, 2.49], "O": [2.19, 2.37, 2.37, 2.52, 2.56, 2.57]}, "largest_move_of_a_host_atom_Å": 1.07, "the_cell's_moment_μB": 2, "moment_on_the_guest_μB": 0.04, "highest_filled_orbital": {"eV": 0.23, "percent_on_the_guest": 2}, "lowest_empty_orbital": {"eV": 1.5, "percent_on_the_guest": 1}}, "-1": {"is_settled": false, "nearest_atoms_Å": {"Nb": [2.1, 2.17, 2.31], "O": [2.15, 2.35, 2.36, 2.52, 2.53, 2.55]}, "largest_move_of_a_host_atom_Å": 1.07, "the_cell's_moment_μB": 0, "highest_filled_orbital": {"eV": 0.22, "percent_on_the_guest": 1}, "lowest_empty_orbital": {"eV": 1.62, "percent_on_the_guest": 0}}}}}, "structure": {"host": {"relaxed_in": "r²SCAN", "relaxed_by": "our DFT code", "origin_choice": 2, "cell": {"a": 13.726, "c": 5.99}, "sites": [["Nb", "16f", 0.114, 0.1244, 0.4736], ["Nb", "16f", 0.1251, 0.3845, 0.2206], ["O", "16f", 0.0127, 0.3742, 0.9898], ["O", "16f", 0.0259, 0.3757, 0.5032], ["O", "16f", 0.1251, 0.0129, 0.2573], ["O", "16f", 0.125, 0.0239, 0.7486]], "starting_structure": "a measured one from the Crystallography Open Database"}, "defect_in_r²SCAN": {"supercell_vectors_Å": [[-6.863, -6.863, -2.995], [-6.863, 6.863, -2.995], [0.0, 0.0, -11.981]], "the_16_nearest_atoms_from_the_guest_by_charge_Å": {"+3, not settled": [["Nb", -1.24, -1.78, -0.22], ["O", -2.22, 0.23, 0.01], ["Nb", -1.1, 1.21, -1.53], ["O", 0.79, 1.59, 1.55], ["O", 0.93, 1.48, -1.64], ["Nb", 2.07, 1.21, 0.07], ["Nb", -1.24, 1.38, 1.53], ["O", 2.39, -0.69, -0.12], ["O", 0.23, -2.12, 1.35], ["O", 0.33, -2.08, -1.59], ["O", -1.24, 2.75, -0.1], ["O", -1.15, -0.11, 2.95], ["O", -1.12, -0.02, -3.21], ["Nb", 2.21, -2.09, 1.62], ["Nb", 2.36, -2.1, -1.66], ["O", 2.18, -0.5, 2.86]], "+1": [["Nb", -1.24, -1.81, -0.22], ["Nb", -1.13, 1.13, -1.54], ["O", -2.22, 0.22, 0.01], ["O", 0.78, 1.56, 1.57], ["O", 0.92, 1.38, -1.68], ["Nb", 2.06, 1.19, 0.06], ["Nb", -1.26, 1.37, 1.55], ["O", 2.37, -0.74, -0.13], ["O", 0.14, -2.1, 1.41], ["O", 0.36, -2.09, -1.63], ["O", -1.21, 2.69, -0.13], ["O", -1.16, -0.15, 2.84], ["Nb", 2.07, -2.09, 1.63], ["O", -1.16, -0.04, -3.24], ["Nb", 2.34, -2.21, -1.6], ["O", -2.59, -2.07, 1.43]], "-1": [["Nb", -1.74, 1.2, 0.21], ["Nb", 1.13, 1.16, 1.52], ["O", 0.27, 2.2, -0.07], ["Nb", 1.44, 1.05, -1.53], ["O", 1.54, -0.82, 1.58], ["O", 1.57, -0.9, -1.52], ["O", -2.05, -0.19, -1.44], ["O", -0.65, -2.44, -0.02], ["O", -1.96, -0.42, 1.62], ["Nb", 1.3, -2.36, 0.17], ["O", 2.73, 1.21, 0.11], ["O", -0.1, 1.2, -2.82], ["Nb", -2.02, -2.11, -1.65], ["O", 0.06, 1.13, 3.23], ["Nb", -2.01, -2.38, 1.63], ["O", -2.05, 2.56, -1.43]]}}}, "notes": {"on all the methods": ["The perfect crystal gains by a distortion that a defect or a carrier set off in another calculation, so it is probably unstable at 0 K. These numbers count from the undistorted form, and a state whose cell has taken up that distortion comes out too low.", "Charges from +3 to −1 were calculated, in a supercell of 96 atoms whose images lie 10.2 Å apart. There, at one mean-value k-point, away from Γ, VASP relaxed 149 defect structures with PBEsol, and then, with r²SCAN, the best at each charge that the defect held. A relaxation stops, often at its first step in the second functional, once it is predicted to gain under 4 meV more in the first or 8 meV in the second (16 after its first step), and that gain is counted. One that runs out of steps may have up to 50 meV left. The size correction (after Kumagai and Oba) uses a static permittivity of 22 to 36 by axis. Of the structures in PBEsol, 60 began from random places, at charges of +3, +2, +1, 0 and −1, and 17 of these came to no usable end. Where PBEsol left other forms near the best there, the lowest few were relaxed in r²SCAN too. Last, six in PBEsol began from the best structure of a nearby charge. That stage, with its finds carried to nearby charges, lowered the first supercell's own state by 0.11 eV at +3, 0.09 eV at +1, 0.27 eV at 0 and 0.09 eV at −1. Since the first supercell's size can decide between close structures, six more of them, at charges of +3, +2 and +1, were relaxed in r²SCAN in a larger one too. So were three that came of relaxing a winner's structure at a nearby charge in the first supercell, at charges of +3, +2 and 0. For the charge +3 such a structure lies 0.15 eV (10% of HSE06's gap) below the earlier choice there, and 0.11 eV above it in the first supercell. It takes that one's place in both cells. For the charge +2 such a structure lies 0.24 eV (16% of HSE06's gap) below the earlier choice there, and 0.08 eV above it in the first supercell. It takes that one's place in both cells. For the charge +1 such a structure lies 0.16 eV (10% of HSE06's gap) below the earlier choice there, and 0.09 eV above it in the first supercell. It takes that one's place in both cells. Of those, one gave no usable comparison. A structure that was replaced didn't go on to the hybrids, in which it could be the lower.", "No sure result came of the search for a distortion that traps an electron at a charge of +1, so a lower state at a charge of 0 may have been missed.", "Only its likeliest places and some random ones were calculated, so a lower one may have been missed.", "A guest that takes a host atom's site, and leaves that atom between the others, can count as this defect too, but the search often misses such forms. The values aren't compared with those of the two as separate defects, which may cost less.", "Only the nearest neighbours are listed, so longer bonds may be left out.", "Every value leaves out spin–orbit coupling, which in r²SCAN hardly changes the host's gap.", "The host was relaxed with its symmetry kept. On a coarser k-mesh that both codes took, VASP's gap with the supercell's PAW files differs from our DFT code's in HSE06 by −0.031 eV (−2.1%).", "DD-RSH-CAM's share of exact exchange comes from the electronic permittivity in r²SCAN, and wasn't made self-consistent. Fitted to the screening in the random-phase approximation on r²SCAN's bands, its inverse range is 1.37 Å⁻¹.", "The search can still miss a lower structure. In 91 settled defects of a random sample, twelve further random starting structures at each charge that they held lowered the least energy at some Fermi level by over 0.1 eV in 11, in r²SCAN's first supercell. The median of those falls was 0.4 eV (17% of the gap), and the largest 1.9 eV. Counting unstable charges too, 27 of 424 states fell by over 0.1 eV. This record's values include no such further random structures.", "At a charge of +3, +1, 0 and −1, the stage with random starts replaced the search's earlier state, for a gain of under 0.5 eV. That earlier state may not have gone on to any larger supercell or hybrid, where it could be the lower. ", "To scale any error here, 0.1 eV is 6.7% of this crystal's gap in HSE06. The tests and other runs of ours that the methods' notes cite mostly used earlier builds of the programs."], "on r²SCAN": ["Aligned by the mean electrostatic potential, HSE06's valence-band top lies 0.50 eV below r²SCAN's, and its conduction-band bottom 0.31 eV above r²SCAN's, whose gap is 0.70 eV with the supercell's settings. Unless it is said below, a deep level stays put while those edges move, so its depth changes by that edge's shift.", "With r²SCAN, VASP also relaxed the states that are stable or nearly so in a larger supercell, of 192 atoms whose images lie 13.2 Å apart, and corrected them likewise. That changed their energies by +0.12 eV at +3, −0.12 eV at +1 and −0.13 eV at −1. In that cell they and the perfect crystal were last relaxed with four k-points in place of one, which by itself changed their energies by up to 0.04 eV. The results include those changes, while the structures are the first cell's. Any other charge takes the change of the nearest one that was repeated, or of that one's earlier structure where the larger cell chose another. Counting from the valence-band top, and with the structures that the larger cell chose, the first cell alone gave (+3/+1) unsettled at 0.80 eV; (+1/−1) unsettled at 0.92 eV.", "The level (+1/−1) is where those two charges cross, but the charge 0 may be stable between them, since no sure result came of the search for a distortion that traps its electron. The charge of −1 may not be stable at all, since the state at a charge of 0 may lie lower.", "At a charge of −1, it has 3 Nb at 2.13 to 2.35 Å and 6 O at 2.22 to 2.57 Å, and one O atom has moved 1.0 Å away from it. At a charge of +1, it has 4 Nb at 2.21 to 2.43 Å and 6 O at 2.23 to 2.68 Å, and one O atom has moved 1.0 Å away from it. At a charge of +3, it has 4 Nb at 2.18 to 2.41 Å and 6 O at 2.23 to 2.64 Å, and one O atom has moved 1.0 Å away from it.", "From its element at 0 K, whatever else that would form, it costs 4.03 eV less.", "These further numbers aren't settled. States at a charge of +2 and 0 aren't counted, since a carrier might trap itself more deeply. If they are counted, then by r²SCAN's own states, at +3, +2, +1, 0 and −1, the metastable (+3/+2) lies 0.60 eV below the conduction-band bottom, and the metastable (+1/0) lies 0.44 eV below the conduction-band bottom.", "At a charge of +3, but for the move of the valence-band top to HSE06's, holes are bound hardly more deeply than in the perfect crystal, if at all, and may lie on the host. So that charge isn't counted. Whether a charge more positive than +1 is stable isn't known, since that turns on an energy that this method can't give.", "These numbers aren't settled, and are only for information. With the Fermi level at the valence-band top, the formation energy came out at −0.21 eV at a charge of +3. Counted from the valence-band top, the runs put the level (+3/+1) at 0.68 eV.", "F₂ and O₂ are taken as no richer than at 1000 K and 1 bar, and all else is at 0 K.", "The chemical potentials rest on energies at 0 K in r²SCAN, by our DFT code, of the elements, the host and any competing phases, each relaxed within its symmetry and searched for lower magnetic states in small cells. Those phases were picked from lists of known and predicted crystals by earlier calculations and learned potentials' estimates, so one may have been missed. Unmeasured cells that seem to be only the host with a little of the guest weren't counted.", "The potentials depend on a compound of which our lists have no measured structure. If it isn't really so stable, the defect would usually cost less.", "Between the charges +3 and +1 this F's Bader charge changes by only 0.01 e, so the carriers that make that difference probably lie mostly on the host's atoms.", "Between the charges +1 and −1 this F's Bader charge changes by only 0.01 e, so the carriers that make that difference probably lie mostly on the host's atoms."], "on HSE06": ["Our DFT code then relaxed the perfect cell and seven of the defect's structures in HSE06, on the same lattice. The perfect cell's atoms moved by up to 0.03 Å, which gained 0.30 eV, and the defect's structures were given the same moves beforehand. The valence-band top and the gap of 1.50 eV are HSE06's by our DFT code for the crystal's own cell, whose atoms were relaxed likewise, but on a k-mesh and with its symmetry kept. That hardly changed the gap.", "The study in r²SCAN has these doubts. At a charge of +3, but for the move of the valence-band top to HSE06's, holes are bound hardly more deeply than in the perfect crystal, if at all, and may lie on the host. So that charge isn't counted. Whether a charge more positive than +1 is stable isn't known, since that turns on an energy that this method can't give. The hybrid started only from its structures and what those became in the other hybrid, so a level beside a charge of +3 isn't settled here either.", "At each structure's end our DFT code searched for a lower electronic state, with the net spin free. The atoms were held in that search, so it can miss a state that is lower only once they have moved. For the states that count it found none more than 0.03 eV lower.", "At a charge of +1 the defect was also relaxed from the structure and spin that it has in DD-RSH-CAM, which gave no clearly lower state that it holds tightly.", "With r²SCAN, VASP also relaxed the states that are stable or nearly so in a larger supercell, of 192 atoms whose images lie 13.2 Å apart, and corrected them likewise. That changed their energies by +0.12 eV at +3, −0.12 eV at +1 and −0.13 eV at −1. In that cell they and the perfect crystal were last relaxed with four k-points in place of one, which by itself changed their energies by up to 0.04 eV. HSE06 wasn't run in that cell, and its energies at those charges are given the same changes. Any other charge takes the change of the nearest one that was repeated, or of that one's earlier structure where the larger cell chose another.", "As the Fermi level rises through the gap, the defect's charge seems to go from +3 to +1, then −1. (+3/+1) isn't settled: at a charge of +2, its electron might trap itself in so polar a crystal, and no distortion that would trap it was calculated. Whatever that state's energy, the charges +3 and +1 cross 0.68 eV above the valence-band top and 0.82 eV below the conduction-band bottom. The charge of +1 may not be stable at all, since the state at a charge of +2 may lie lower. (+1/−1) isn't settled: at a charge of 0, no sure result came of the search for a distortion that traps its electron. Whatever that state's energy, the charges +1 and −1 cross 0.84 eV above the valence-band top and 0.66 eV below the conduction-band bottom, so the donor level is at least that deep. The charge of −1 may not be stable at all, since the state at a charge of 0 may lie lower.", "Counting from the valence-band top, the study from r²SCAN's energies, in the same gap, has (+3/+1) unsettled at 0.68 eV; (+1/−1) unsettled at 0.92 eV. Not all of that study's levels are settled.", "At a charge of −1, it has 3 Nb at 2.11 to 2.30 Å and 6 O at 2.17 to 2.54 Å, and one O atom has moved 1.1 Å away from it. At a charge of +1, it has 4 Nb at 2.18 to 2.42 Å and 6 O at 2.19 to 2.58 Å, and one O atom has moved 1.0 Å away from it. At a charge of +3, it has 4 Nb at 2.17 to 2.42 Å and 6 O at 2.19 to 2.59 Å, and one O atom has moved 1.0 Å away from it.", "The defect's own relaxation in HSE06 gained 0.79 eV at +3, 0.74 eV at +1 and 0.45 eV at −1.", "These further numbers aren't settled. States at a charge of +2 and 0 aren't counted, since a carrier is held only weakly or loosely, and a distortion that wasn't calculated might trap it. If they are counted, then by HSE06's own states, at +3, +2, +1, 0 and −1, the metastable (+3/+2) lies 0.60 eV below the conduction-band bottom, the metastable (+1/0) lies 0.55 eV below the conduction-band bottom, the uncounted state at a charge of 0 misses being stable by 0.11 eV and the uncounted state at a charge of +2 misses being stable by 0.22 eV."], "on DD-RSH-CAM": ["Our DFT code then relaxed the perfect cell and six of the defect's structures in DD-RSH-CAM, on the same lattice. The perfect cell's atoms moved by up to 0.04 Å, which gained 0.40 eV, and the defect's structures were given the same moves beforehand. The valence-band top and the gap of 1.53 eV are DD-RSH-CAM's by our DFT code for the crystal's own cell, whose atoms were relaxed likewise, but on a k-mesh and with its symmetry kept. That narrowed the gap by 0.02 eV. DD-RSH-CAM's share of exact exchange falls from 100% at short range to 10% at long range, which is the inverse of the crystal's electronic permittivity, and is half way between at 0.3 Å. Where a band edge is made of d levels whose shell isn't full, DD-RSH-CAM's gap can be far too wide: by 1 to 3 eV in the monoxides from MnO to NiO (Liu et al., 2020, J. Phys.: Condens. Matter 32, 015502). In our tests it is 0.7 eV too wide in TiO₂, whose shell is empty, and in LiCoO₂, whose cobalt has no moment, it is 6.5 eV where HSE06 gives 4.2.", "The study in r²SCAN has these doubts. At a charge of +3, but for the move of the valence-band top to HSE06's, holes are bound hardly more deeply than in the perfect crystal, if at all, and may lie on the host. So that charge isn't counted. Whether a charge more positive than +1 is stable isn't known, since that turns on an energy that this method can't give. The hybrid started only from its structures, so a level beside a charge of +3 isn't settled here either.", "At each structure's end our DFT code searched for a lower electronic state, with the net spin free. The atoms were held in that search, so it can miss a state that is lower only once they have moved. For the states that count it found none more than 0.03 eV lower.", "With r²SCAN, VASP also relaxed the states that are stable or nearly so in a larger supercell, of 192 atoms whose images lie 13.2 Å apart, and corrected them likewise. That changed their energies by +0.12 eV at +3, −0.12 eV at +1 and −0.13 eV at −1. In that cell they and the perfect crystal were last relaxed with four k-points in place of one, which by itself changed their energies by up to 0.04 eV. DD-RSH-CAM wasn't run in that cell, and its energies at those charges are given the same changes. Any other charge takes the change of the nearest one that was repeated, or of that one's earlier structure where the larger cell chose another.", "As the Fermi level rises through the gap, the defect's charge seems to go from +3 to +1, then −1. (+3/+1) isn't settled: at a charge of +2, its electron might trap itself in so polar a crystal, and no distortion that would trap it was calculated. Whatever that state's energy, the charges +3 and +1 cross 0.68 eV above the valence-band top and 0.85 eV below the conduction-band bottom. The charge of +1 may not be stable at all, since the state at a charge of +2 may lie lower. (+1/−1) isn't settled: at a charge of 0, a further electron may well be held like the one before it, but this method can't show by how much. Whatever that state's energy, the charges +1 and −1 cross 0.86 eV above the valence-band top and 0.66 eV below the conduction-band bottom, so the donor level is at least that deep. The charge of −1 may not be stable at all, since the state at a charge of 0 may lie lower.", "Counting from the valence-band top, the study from r²SCAN's energies, in HSE06's gap of 1.5 eV, has (+3/+1) unsettled at 0.68 eV; (+1/−1) unsettled at 0.92 eV. Not all of that study's levels are settled.", "At a charge of −1, it has 3 Nb at 2.10 to 2.31 Å and 6 O at 2.15 to 2.55 Å, and one O atom has moved 1.1 Å away from it. At a charge of +1, with two unpaired electrons and 67% of the atoms' spin on two Nb, it has 4 Nb at 2.16 to 2.49 Å and 6 O at 2.19 to 2.57 Å, and one O atom has moved 1.1 Å away from it. At a charge of +3, it has 4 Nb at 2.14 to 2.48 Å and 6 O at 2.17 to 2.57 Å, and one O atom has moved 1.1 Å away from it.", "The defect's own relaxation in DD-RSH-CAM gained 0.98 eV at +3, 0.85 eV at +1 and 0.56 eV at −1.", "These further numbers aren't settled. States at a charge of +2 and 0 aren't counted, since a carrier is held only weakly or loosely, and a distortion that wasn't calculated might trap it. If they are counted, then by DD-RSH-CAM's own states, at +3, +2, +1, 0 and −1, the metastable (+3/+2) lies 0.74 eV above the valence-band top, the metastable (+1/0) lies 0.54 eV below the conduction-band bottom, the uncounted state at a charge of 0 misses being stable by 0.12 eV and the uncounted state at a charge of +2 misses being stable by 0.06 eV."]}, "run_times": ["HSE06 single point, with a search for lower states, in our DFT code (96 atoms): 1,229 s on 8 vCPUs (AMD EPYC).", "HSE06 relaxation, with a search for lower states, in our DFT code, 9 runs (96 to 97 atoms): 731 to 8,283 s each on 8 vCPUs (AMD EPYC, Intel Xeon).", "HSE06 band edges of the host in our DFT code (48 atoms): 78 s on 16 vCPUs (AMD EPYC).", "HSE06 relaxation of the host's own cell in our DFT code (48 atoms): 531 s on 8 vCPUs (AMD EPYC).", "HSE06 band edges of the host in our DFT code (48 atoms): 174 s on 8 vCPUs (AMD EPYC).", "DD-RSH-CAM single point, with a search for lower states, in our DFT code (96 atoms): 3,382 s on 8 vCPUs (Intel Xeon).", "DD-RSH-CAM relaxation, with a search for lower states, in our DFT code, 8 runs (96 to 97 atoms): 3,167 to 15,962 s each on 8 vCPUs (AMD EPYC, Intel Xeon).", "DD-RSH-CAM band edges of the host in our DFT code (48 atoms): 197 s on 16 vCPUs (AMD EPYC).", "DD-RSH-CAM relaxation of the host's own cell in our DFT code (48 atoms): 778 s on 8 vCPUs (AMD EPYC).", "DD-RSH-CAM band edges of the host in our DFT code (48 atoms): 281 s on 8 vCPUs (AMD EPYC).", "HSE06 single point of a reference in our DFT code (2 atoms): 5 s on 8 vCPUs (AMD EPYC).", "r²SCAN single point, with a search for lower states, in our DFT code, 4 runs (96 to 97 atoms): 175 to 493 s each on 8 vCPUs (AMD EPYC, Intel Xeon).", "r²SCAN single point of a reference in our DFT code (2 atoms): 5 s on 8 vCPUs (AMD EPYC)."]}